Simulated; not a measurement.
{"step": "Ti(N(CH3)2)(NH3)* → Ti(HN(CH3)2)(NH2)*", "face": "TiN(100)", "about": "Part of a network of reactions for the thermal atomic layer deposition of TiN on itself. The slab was cut from the crystal at rev-vdW-DF2's lattice (a = 4.230 Å), and is 6.4 Å thick, with its lowest 50% of atoms held and N and Ti outermost. In rev-vdW-DF2 it had the lowest surface energy of 6 endings with the film's own formula, of 6 low-index faces that aren't polar, each in its smallest cell. In rev-vdW-DF2's tests of this slab with Cl, CO and an adatom, a finer k-mesh than the energies' moved an energy of adsorption by up to 0.03 eV (1.4%), a wider cell (where the site was the same) by 0.010 eV (0.5%), and more held layers by 0.12 eV (6.2%), where the percentages are of those energies' mean size. Its low work function can bring the program's warning of density in the vacuum, but 7.5 Å more vacuum moved the energies of NH₃, NH₂ and Br by under 0.001 eV (0.1% of their binding). Vibrations are taken on a rigid slab, so by the reduced mass the stretch of a bond to one of its N, other than H's, can be a quarter or more too low.", "method": "Plane-wave PAW DFT in our DFT code. rev-vdW-DF2 made the structures and vibrations, from starts that learned potentials proposed, and r²SCAN+rVV10, optB88-vdW and RPBE are single points on those structures. optB88-vdW is close kin to rev-vdW-DF2, so their agreement shows little, and RPBE has no dispersion, so it binds large fragments too weakly. A star marks what is adsorbed. Each fragment is alone in its cell on a clean face, where a film that grows is crowded and rough. Energies are electronic, with no zero-point energy unless they say so. The slab is Ti48N48, with its lowest 48 atoms held, in a cell of 1.07 nm² by 25 Å, with a dipole correction. Its k-mesh is 2×2 shifted for structures and 3×3 for energies, which are extrapolated from a Gaussian smearing of 0.2 eV. Each energy had a search for lower electronic states. rev-vdW-DF2's also tested for a magnet, and the other methods have spin only where it found one. Wavenumbers are with the slab held still, so by the reduced mass the stretch of a bond to one of its atoms is too low, by up to about half where that atom is much the lighter. Reactants and products are each at their lowest found, and apart, from runs that aren't among those timed here. Atoms count as bonded within 1.22 times the sum of their covalent radii plus 0.1 Å, and hollows of different stacking aren't told apart.", "search": "The learned potential PET-MAD began 18 scans and 40 guesses with the bonds half made, and refined the lowest, which it also tried at 24 other places. Another learned potential climbed from 32 copies of the lowest tops. DFT tried 4 of the lowest paths, and a lower one may exist. Moves between sites and conformers are taken to be faster than the step. One calculator jumped between all these structures, which is the likely cause of any warning on its trajectory's energy.", "known_errors": ["Against 15 barriers of small molecules on Ru, Rh, Ir and NiAl, derived from measurements (three are those of functionals that match molecular beams, one of them RPBE), the mean absolute error was 0.41 eV (46% of the mean size) in rev-vdW-DF2, 0.50 (55%) in r²SCAN+rVV10, 0.35 (39%) in optB88-vdW and 0.16 (18%) in RPBE. On average rev-vdW-DF2 put the 7 from the gas 0.56 eV (77%) too low, the 5 splittings on the surface 0.29 eV (31%) too low and the 3 recombinations 0.28 eV (22%) too high. In rev-vdW-DF2, 29 differences between them of over 0.2 eV (0.87 on average) were 58% off, and 86% had the right sign. So rev-vdW-DF2 missed our pass mark (0.2 eV and 25%, with differences under 50% off and 85% right in sign). RPBE met it. Trends between faces are barely tested. No measured case had a halogen, a precursor or a large ligand, or was on Mo or a silicide.", "In all 26 whole reactions that were checked against tabulated enthalpies (of metal halides, carbonyls and RuO₄), all four methods put the way from the gaseous precursor to the film too far uphill, by a mean 1.6 to 1.9 eV a molecule (47% to 57% of the mean size). Their spread doesn't show this error, and how it's shared among the steps is unknown.", "A random 162 steps were searched again on PET-MAD alone, about three times as hard and from another seed. In rev-vdW-DF2 its top was over 0.1 eV lower (about 14% of a typical barrier) in 24, and that much higher in 11. Only 10 of the lower ones were converged saddles that lead to the products, and those were at most 0.5 eV lower.", "As a test of the program alone, VASP made r²SCAN+rVV10 single points on the same structures for 1099 steps of smaller fragments without spin. Its barriers differed from our DFT code's by a mean 0.004 eV (0.6% of their mean size), and by at most 0.03."], "outcome": "The top is a saddle that was converged on DFT's forces, with a negative curvature along its mode. DFT relaxations from its two sides gave the structures before and after it. Those could stop at 0.05 eV/Å, so either may be a shelf and no true minimum.", "top_above_the_reactants_eV": {"rev-vdW-DF2": 1.17, "r²SCAN+rVV10": 1.17, "optB88-vdW": 1.18, "RPBE": 0.88, "range": "0.30 eV, 27% of their mean size (0.01 eV without RPBE)"}, "reaction_energy_eV": {"rev-vdW-DF2": -0.07, "r²SCAN+rVV10": -0.09, "optB88-vdW": -0.07, "RPBE": -0.24, "range": "0.17 eV, 145% of their mean size (0.02 eV without RPBE)", "signs": "agree"}, "rates": {"about": "By transition-state theory, at kT/h over the highest in free energy of the top and the two sides, with no tunnelling, diffusion or count of equivalent paths. Where two fragments meet, a constant is per site, and is to be multiplied by both coverages. The adsorbate's atoms vibrate harmonically on a rigid slab, with imaginary modes and those under 50 cm⁻¹ raised to that, which understates the entropy of what is loosely bound.", "°C": [200, 300, 400], "forward": {"rev-vdW-DF2_zero_point_change_to_the_top_eV": -0.16, "rev-vdW-DF2_prefactor_over_the_top_at_300_°C_per_s": "1.6e+13", "log10_rate_constant_per_s": {"rev-vdW-DF2": [2.3, 4.3, 5.6], "r²SCAN+rVV10": [2.3, 4.3, 5.6], "optB88-vdW": [2.2, 4.2, 5.6], "RPBE": [5.4, 6.8, 7.8], "range": [3.2, 2.6, 2.2], "range_without_RPBE": [0.1, 0.1, 0.0]}}, "backward": {"rev-vdW-DF2_zero_point_change_to_the_top_eV": -0.18, "rev-vdW-DF2_prefactor_over_the_top_at_300_°C_per_s": "1.5e+13", "log10_rate_constant_per_s": {"rev-vdW-DF2": [1.8, 3.8, 5.3], "r²SCAN+rVV10": [1.7, 3.7, 5.2], "optB88-vdW": [1.7, 3.8, 5.2], "RPBE": [3.1, 4.9, 6.2], "range": [1.4, 1.2, 1.0], "range_without_RPBE": [0.1, 0.1, 0.1]}}}, "in_rev-vdW-DF2": {"apart": {"Ti(N(CH3)2)(NH3)*": "Ti to 1 N and 4 Ti; N to 1 Ti", "Ti(HN(CH3)2)(NH2)*": "Ti to 1 N and 4 Ti; N to 1 Ti"}, "along_the_path": {"before": {"eV_against_the_top_on_the_structures_mesh": -0.71, "parting_N11–H12_Å": 1.02, "forming_N6–H12_Å": 3.4, "bonded": "Ti to 1 N and 2 Ti"}, "top": {"eV_against_the_top_on_the_structures_mesh": 0.0, "parting_N11–H12_Å": 1.3, "forming_N6–H12_Å": 1.34, "bonded": "Ti to 2 N and 2 Ti"}, "after": {"eV_against_the_top_on_the_structures_mesh": -0.61, "parting_N11–H12_Å": 2.52, "forming_N6–H12_Å": 1.03, "bonded": "Ti to 2 N and 2 Ti"}}, "at_the_top": {"bonds_to_the_slab_Å": {"Ti1–N(s)": [2.17, 2.18], "Ti1–Ti(s)": [2.52, 2.52]}, "own_bonds_Å": {"Ti1–N6": 2.17, "C2–N6": 1.45, "N6–C7": 1.45, "Ti1–N11": 2.13, "Ti1–H12": 2.12, "N6–H12": 1.34, "N11–H12": 1.3}, "bader_charge_e": 0.51, "bader_charges_e": {"Ti1": 1.22, "C2": 0.34, "N6": -1.14, "C7": 0.34, "N11": -1.25}, "work_function_eV": {"clean": 3.17, "with_it": 3.01}, "d_band_centre_of_the_bonded_atoms_when_clean_eV": 0.79, "largest_move_of_a_slab_atom_Å": 0.18, "wavenumbers_cm-1": "1307i 45 55 57 84 87 119 176 222 224 260 263 286 378 392 437 440 530 601 926 1033 1058 1109 1146 1215 1375 1399 1400 1410 1433 1443 1457 1586 1608 2747 2760 2857 2860 2975 2977 3375 3464", "structure_Å": "Ti1 0.00 0.00 1.74; C2 2.34 1.33 3.29; H3 2.69 1.79 4.23; H4 2.73 0.31 3.22; H5 2.81 1.93 2.47; N6 0.89 1.33 3.19; C7 0.33 2.66 3.31; H8 0.63 3.16 4.26; H9 -0.77 2.62 3.27; H10 0.68 3.34 2.49; N11 -0.48 -0.74 3.68; H12 0.24 0.34 3.82; H13 -0.05 -1.59 4.06; H14 -1.42 -0.67 4.07; Ti(s) 1.39 -0.94 -0.14; Ti(s) -1.40 0.92 -0.14; N(s) 0.79 1.19 0.09; N(s) -0.79 -1.19 0.11"}}, "run_times": ["a search for a fragment's poses with the learned potential PET-MAD (110 atoms): 717 s on 16 vCPUs (AMD EPYC).", "a search for a step's saddles with the learned potential PET-MAD (110 atoms): 1,922 s on 16 vCPUs (Intel Xeon).", "rev-vdW-DF2 search for a saddle and its ends in our DFT code, with the learned potential PET-MAD choosing the steps, 2 runs (110 atoms): 930 to 1,210 s each on 16 vCPUs (AMD EPYC, Intel Xeon).", "rev-vdW-DF2 relaxation of a slab in our DFT code (96 atoms): 72 s on 16 vCPUs (Intel Xeon).", "rev-vdW-DF2 single point on a slab in our DFT code, with a search for lower electronic states, 3 runs (96 to 110 atoms): 53 to 436 s each on 16 vCPUs (AMD EPYC, Intel Xeon).", "r²SCAN+rVV10 single point on a slab in our DFT code, with a search for lower electronic states, 2 runs (96 to 110 atoms): 141 to 242 s each on 16 vCPUs (AMD EPYC, Intel Xeon).", "optB88-vdW single point on a slab in our DFT code, with a search for lower electronic states, 2 runs (96 to 110 atoms): 53 to 140 s each on 16 vCPUs (AMD EPYC, Intel Xeon).", "RPBE single point on a slab in our DFT code, with a search for lower electronic states, 2 runs (96 to 110 atoms): 125 to 129 s each on 16 vCPUs (Intel Xeon).", "searches for saddles and their ends with a learned potential, and not DFT (110 atoms): 31 s on one shared H100.", "rev-vdW-DF2 force constants of an adsorbate by finite differences in our DFT code, 3 runs (110 atoms): 332 to 562 s each on 16 vCPUs (AMD EPYC)."]}